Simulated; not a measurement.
{"film": "amorphous Ga–Zn oxide (Ga:Zn = 5:1)", "defect": "one added H", "series": "Added H atoms in amorphous Ga–Zn oxide (Ga:Zn = 5:1), from site to site", "method": "Plane-wave PAW DFT in our DFT code, at the one k-point (¼, ¼, ¼) and at the film's own fixed lattice. r²SCAN found the structures, with the middle of a smooth cutoff at 330 eV in the searches and then at 540 eV. HSE06, DD-PBE0 and HISS are single points at those structures, at 510 eV. DD-PBE0 has 1/ε∞ = 0.309 of exact exchange, by the film's calculated ε∞, and HISS is a double range-separated hybrid. An even number of electrons was relaxed without spin, and then tested for a lower magnetic state in r²SCAN, but in the hybrids only at saddles with a narrow gap. \"HSE06, relaxed\" is no single point, but has each structure converged again in HSE06. At each charge DFT relaxed starting structures about the site, and for a full shell that stayed there a learned potential proposed more. The lowest form at the site was taken, which needn't be the lowest in the cell. Where hops were searched, it then settled, step by step, into any lower minimum that it reaches with its electrons kept, either over less than 0.2 eV or, if that minimum is no hop away, by a way no higher than its lowest hop. Values are for the settled form unless they say otherwise. H was searched throughout one sphere, of radius 3.5 Å about an O, so its forms lie at different places. At +1 it's a hydroxyl. At −1 it was searched as H⁻ on metal, and separately as a hydroxyl beside two electrons that metals trap within 4.2 Å of the H, and a level takes the lower of those in each method unless it says otherwise. That second search mostly began by drawing two metals together as the O between them made way. It had no learned potential, hops or settling, so how fast its form arises is unknown, and charge 0 wasn't started from it. A formation energy has the Fermi level at the conduction edge, counts O from ½O₂ and H from ½H₂ at rest, and has Kumagai and Oba's correction for a charge's images. A level (q/q′) is the Fermi level at which those charges tie. Levels are counted from the same method's conduction edge in the perfect cell, with its atoms at rest, so a negative one is in the gap and a positive one in the band. That edge is at Γ, from a 2×2×2 mesh. Electrons that spread over more than a quarter of the atoms are the band's, and give no value. Atoms' shares and charges, lengths and harmonic wavenumbers are r²SCAN's. A free energy adds the ideal gas and three modes for each atom that comes or goes, and no other change in the film's vibrations or edges. To see whether the glass itself had relaxed, each full shell's form was undone, with any missing O put back in the best of up to 25 holes. A form one hop away wasn't, and may include such a gain. It's the end of one of the lowest few hops, and others may end lower. In, Ga and Zn count as bonded to O within 2.65, 2.35 and 2.5 Å, and to H within 2.45, 2.2 and 2.25. A bond to O is broken or made if it passes that by 0.15 Å on both sides. Coordinates are in Å from the O, the vacant site, the H or the middle of two H.", "film's_making": "The film is modelled by 8 cubic, periodic and stoichiometric cells of 174 atoms, with no surface and no hydrogen of their own. A learned potential cooled each from a melt, at 10 K/ps from 1,900 to 700 K, at no pressure. r²SCAN relaxed the cells to zero pressure, though a cube keeps a shear stress of about 1 GPa, and aged them: it put a vacancy (neutral, and +2) or a proton at each O, or a hydride beside each metal atom, relaxed, undid that and relaxed again, and kept any form that was over 0.04 eV lower with no O–O or metal–metal bond. A wider search can still find lower ones. A sputtered or ALD film isn't made so, and its structure may differ.", "known_errors": "At 34 sites r²SCAN's search was repeated with twice the effort and another seed. Of their 60 forms, 49 kept their energy within 0.05 eV. Seven came out lower, by up to 0.4 eV (about 30% of r²SCAN's gap), and four higher, by up to 0.75. Forms in five compositions were relaxed again in cells eight times as large, in r²SCAN at the lower cutoff and with no new search. Some bare vacancies then gave their electrons to the band, and fell by 0.4 to 1.5 eV (30% of r²SCAN's gap or more), so the small cell can hold forms that a film wouldn't. They were all three neutral ones whose filled level lay within 0.3 eV of the conduction edge, three of 13 from there to 0.7, and seven of nine at +1 within 0.6, but none of 13 deeper forms. With electrons kept at the defect, 39 levels moved by 0.05 eV (root mean square; 4% of that gap), and 81 formation energies by 0.06, but 20 others, in which more than five atoms move over 0.5 Å, by 0.18 (15%). At the same structures, 16 r²SCAN levels differed in VASP by 0.04 eV, and 40 formation energies by 0.07 (root mean squares; 3 and 5% of the gap). From each method's conduction edge, 29 levels lay on average 0.57 eV higher in r²SCAN than in the RPA with G₀W₀'s edge, and 0.40 higher in HSE06 (19 and 14% of G₀W₀'s gap). DD-PBE0's and HISS's differed from the RPA's by 2 and 5% of it (root mean squares), though their gaps are 17% wider. Those tests were made before the hydroxyl was searched at −1. With about twice the starts its energy stayed within 0.05 eV at 17 of 24 sites, fell at six, by up to 0.3 eV (about 25% of r²SCAN's gap), and rose at one, by 0.4. A site then also starts from the whole cell's other minima, which lowered about one in eight, by a median of 0.3 eV and up to 1.2. Others may be missed by as much. In cells eight times as large, 20 forms with two electrons trapped beside one H were relaxed again too. Five of the nine whose filled level lay over r²SCAN's conduction edge or within 0.3 eV of it gave them to the band, but none of 11 deeper ones. With their electrons kept, their levels moved by 0.05 eV (root mean square; 3% of r²SCAN's gap). With the hydroxyl, 13 r²SCAN levels differed in VASP by 0.02 eV (2% of the gap), and 11 lay on average 0.57 eV over the RPA's, HSE06's 0.36 over, DD-PBE0's 0.04 under and HISS's 0.06 over (19, 12, 1 and 2% of G₀W₀'s gap). The correction for images puts its whole charge at the H, which by a model of two point charges lowers its level by about 0.02 eV.", "lab_check": "We found no measured thermodynamic level or formation energy of this defect in an amorphous film, so those and their trends with composition are unchecked. r²SCAN and HSE06 make H a shallow donor in crystalline ZnO, In₂O₃ and β-Ga₂O₃, as H or muonium is observed to be, while DD-PBE0 and HISS put its (+1/−1) level 0.3 eV under β-Ga₂O₃'s conduction edge. In dense amorphous InGaZnO₄ each method makes the lowest H⁺ stabler than the lowest H⁻ up to the conduction edge, in all eight cells, and in HSE06 no neutral atom was stable at any of 58 sites, as measured carriers and muons imply. A hydroxyl beside two trapped electrons, which was searched after that check, is stabler than the cell's lowest H⁺ at the edge in one of them in DD-PBE0 and HISS, and in none in r²SCAN or HSE06. With no bar set, H⁻'s filled level there (at the 50 or so sites where it stood out from the valence band) was on average 27% shallower in HSE06 than a measured state that grows with H but may be OH's, and 3 to 6% deeper in HISS and DD-PBE0. Five of hydrogen's harmonic wavenumbers in crystalline ZnO and In₂O₃ were 5.3% from measured ones in r²SCAN (root mean square, with the stretches' anharmonicity taken out), which just misses our bar of 5%. HSE06's gap of amorphous InGaZnO₄ is 21% under measured ones, and DD-PBE0's and HISS's are 8 to 9% over.", "cell": {"atoms": "Ga60 Zn12 O102", "side_Å": 12.8, "film's_density_g/cm³": 5.2}, "site": "cell 8, site 161, an O that was chosen at random, apart from its cell's others", "cell's_gap_eV": {"r²SCAN": 2.38, "HSE06": 3.63, "DD-PBE0": 4.95, "HISS": 4.63, "HSE06, relaxed": 3.66}, "calculated_static_permittivity_in_the_correction": 11.0, "charges": [{"charge": "+1", "starting_structures": "59, of which 10 went to another place or bonding", "hydrogen_is": "a hydroxyl", "hydrogen": [{"nearest_O_Å": 1.032, "next_O_Å": 1.47, "between_those_O_Å": 2.5, "nearest_O's_metals": "Ga at 1.90 Å (4 O), Zn at 1.97 Å (4 O)", "Bader_charge_e": 0.64}], "from_the_chosen_site_Å": 2.87, "film's_change": {"furthest_move": "Zn by 1.40 Å", "move_over_0.5_Å": "1 Zn, 5 O and 1 Ga", "bonds_broken": "3 Ga–O and 2 Zn–O", "bonds_made": "2 Zn–O"}, "atoms_within_3.5_Å_xyz": "H 0.00 0.00 0.00; O -0.67 0.12 0.78; O 0.86 -0.13 -1.18; Ga -1.59 1.69 0.22; Zn 0.31 -0.95 2.11; Ga -0.05 -0.90 -2.57; Ga 2.48 0.61 -1.48; O -1.67 1.99 -1.57; O 2.28 -0.55 1.97; O -1.21 -2.27 -1.91; O -0.63 3.11 0.83; O 0.51 -2.91 1.60", "H's_wavenumbers_cm⁻¹": [2456, 1374, 1062], "formation_energy_eV": {"r²SCAN": -0.41, "HSE06": -0.23, "DD-PBE0": 0.29, "HISS": 0.09, "HSE06, relaxed": -0.21}, "of_which_the_images'_correction_in_r²SCAN_eV": 0.07}, {"charge": "0", "searched_without": "any start from the hydroxyl beside trapped electrons, which with one electron may be a form too, and the lowest", "starting_structures": "2, of which 1 trapped their charge elsewhere in the film and 1 gave electrons to the conduction band", "no_form": "r²SCAN found none here, and the hybrids weren't tried."}, {"charge": "−1", "searched_as": "H⁻ on metal", "starting_structures": "45, of which 8 went to another place or bonding and 1 gave electrons to the conduction band", "hydrogen_is": "H on metal", "hydrogen": [{"nearest_O_Å": 2.454, "its_metals": "Ga at 1.58 Å (3 O), Zn at 1.85 Å (4 O)", "Bader_charge_e": -0.42}], "from_the_chosen_site_Å": 2.47, "film's_change": {"furthest_move": "Ga by 1.21 Å", "move_over_0.5_Å": "1 Ga and 1 O", "bonds_broken": "3 Ga–O", "bonds_made": "1 Zn–O"}, "atoms_within_3.5_Å_xyz": "H 0.00 0.00 0.00; Ga 0.22 1.56 0.18; Zn 0.47 -1.24 -1.29; O -1.41 -0.59 -1.92; O 2.40 -0.93 -0.43; O -0.67 1.85 1.76; O 2.05 1.85 0.25; O -0.56 2.43 -1.28; Ga -1.73 1.23 -2.08; O 0.52 -2.32 1.80; O -1.96 -1.02 2.01; Ga 3.12 0.39 0.62; Ga -2.05 0.81 2.37; O 0.54 -3.17 -0.80; O 1.01 -0.65 -3.17", "H's_wavenumbers_cm⁻¹": [1878, 837, 697], "formation_energy_eV": {"r²SCAN": 0.52, "HSE06": 0.34, "DD-PBE0": -0.21, "HISS": -0.08, "HSE06, relaxed": 0.32}, "of_which_the_images'_correction_in_r²SCAN_eV": 0.14, "to_add_for_a_free_energy_eV": {"for its H, against 0.05 bar of H₂": {"100 °C": 0.33}}}, {"charge": "−1", "searched_as": "a hydroxyl beside two trapped electrons", "starting_structures": "89, of which 8 gave electrons to the conduction band, 29 went to another place or bonding and 3 trapped their charge elsewhere in the film, but the structure given came from the searches for H⁻ and its hops", "hydrogen_is": "a hydroxyl", "hydrogen": [{"nearest_O_Å": 1.001, "next_O_Å": 1.61, "between_those_O_Å": 2.57, "nearest_O's_metals": "Ga at 1.90 Å (4 O), Ga at 2.01 Å (5 O)", "Bader_charge_e": 0.63}], "trapped_electrons": {"of_the_highest_filled_level": "Ga with 3 O has 27% (and gains 0.83 e), Zn with 3 O has 22% (and gains 0.40 e)", "closest_of_those_metals": "Ga–Zn at 2.43 Å, against 4.38 in the perfect film"}, "from_the_chosen_site_Å": 3.42, "film's_change": {"furthest_move": "Ga by 1.56 Å", "move_over_0.5_Å": "1 Ga, 1 Zn and 2 O", "bonds_broken": "4 Ga–O and 2 Zn–O", "bonds_made": "2 Zn–O"}, "atoms_within_3.5_Å_xyz": "H 0.00 0.00 0.00; O -0.97 0.08 0.22; O 1.34 0.06 -0.89; Ga -1.25 1.96 0.26; Ga 0.40 -0.63 -2.30; Ga -2.19 -1.30 -0.61; Zn 1.06 -0.61 2.36; O -0.77 -1.99 -1.64; O -1.18 2.37 -1.47; Ga 0.74 1.80 2.45; O 0.02 3.00 1.07; Ga 2.95 0.86 -1.09; O 1.06 -2.57 1.85; O -2.99 -0.12 -1.79", "H's_wavenumbers_cm⁻¹": [2989, 1243, 922], "trapped_electrons'_Kohn–Sham_level_eV": {"r²SCAN": -1.08, "HSE06": -1.8, "DD-PBE0": -2.94, "HISS": -2.41, "HSE06, relaxed": -1.79}, "formation_energy_eV": {"r²SCAN": 0.52, "HSE06": 0.24, "DD-PBE0": -0.31, "HISS": -0.17, "HSE06, relaxed": 0.22}, "of_which_the_images'_correction_in_r²SCAN_eV": 0.12, "to_add_for_a_free_energy_eV": {"for its H, against 0.05 bar of H₂": {"100 °C": 0.44}}, "relaxed_at_+1,_in_r²SCAN_at_the_lower_cutoff": {"over_the_form_given_at_+1_eV": 0.11, "film's_furthest_atom_from_its_first_place_Å": 1.26}}], "level_(+1/−1)_from_the_conduction_edge_eV": {"r²SCAN": 0.46, "HSE06": 0.24, "DD-PBE0": -0.3, "HISS": -0.13, "HSE06, relaxed": 0.22}, "that_level_with_each_form_at_−1_eV": {"searched as H⁻ on metal": {"r²SCAN": 0.46, "HSE06": 0.29, "DD-PBE0": -0.25, "HISS": -0.08, "HSE06, relaxed": 0.27}, "searched as a hydroxyl beside two trapped electrons": {"r²SCAN": 0.47, "HSE06": 0.24, "DD-PBE0": -0.3, "HISS": -0.13, "HSE06, relaxed": 0.22}}, "stable_charge_at_the_conduction_edge,_before_any_hop": {"r²SCAN": "+1", "HSE06": "+1", "DD-PBE0": "−1", "HISS": "−1", "HSE06, relaxed": "+1"}, "those_methods_agree_on_it": false, "note_on_the_runs": "A run of rough relaxations has up to four, with the time of all and the steps of the longest.", "run_times": ["rough r²SCAN relaxations of a search, in our DFT code, 30 runs (174 to 175 atoms): 65 to 1,292 s each on 4 vCPUs (AMD EPYC, Intel Xeon).", "relaxations with a learned potential, and not DFT, 2 runs (175 atoms): 6 to 8 s each on one shared H100.", "rough r²SCAN relaxations of a search, in our DFT code, 28 runs (174 to 175 atoms): 9 to 37 s each on one H100.", "r²SCAN relaxation and single point, in our DFT code, 5 runs (174 to 175 atoms): 12 to 15 s each on one H100.", "single points in HSE06, DD-PBE0, HISS, with the search for lower states, in our DFT code, 4 runs (174 to 175 atoms): 38 to 60 s each on one H100.", "HSE06 relaxation and single point, in our DFT code, 4 runs (174 to 175 atoms): 23 to 32 s each on one H100.", "r²SCAN force constants by finite differences, in our DFT code, 3 runs (175 atoms): 442 to 719 s each on 8 vCPUs (AMD EPYC 9755).", "the molecule H₂ in each method, in our DFT code (2 atoms): 41 s on one H200.", "r²SCAN relaxation and single point, in our DFT code (174 atoms): 141 s on 8 vCPUs (AMD EPYC).", "single points in r²SCAN, HSE06, DD-PBE0, HISS, with the search for lower states, in our DFT code (174 atoms): 127 s on one H100.", "single points in HSE06, with the search for lower states, in our DFT code (174 atoms): 49 s on one H100."]}